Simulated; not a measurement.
{"property": "capture of carriers at a defect's level", "host": "wurtzite GaN", "formula": "GaN", "space_group": "P6_3mc", "defect": "Ga on a site of N", "symbol": "Ga_N", "level": "(+1/0)", "series": ["Capture at the levels of Ga_N in wurtzite GaN", "Capture at the (+1/0) level of Ga_N in wurtzite GaN, alone and with a neighbouring defect", "Capture at the (+1/0) level of defects on a site of N in wurtzite GaN", "Capture at the (+1/0) level of Ga on an anion's site, in several hosts"], "method": "Every value is calculated by DFT, and not measured, in our plane-wave PAW DFT code. Each is under its method's name: the screened hybrid HSE06; DD-r²SCAN, which is r²SCAN with a share of 1/ε∞ = 0.184 of unscreened exact exchange; the middle-range hybrid HISS; or plain r²SCAN, whose gap is too narrow. The cell has 156 sites, on r²SCAN's lattice, with one mean-value k-point and smooth cutoffs centred on 480 eV (HSE06 and HISS) and 510 eV (DD-r²SCAN and r²SCAN). Each charge's start came from a search of many sites, shapes and spins in r²SCAN and HSE06. HSE06 relaxed those starts. To find two states that a downhill path joins, one charge's structure is then given the other charge and relaxed. Each method relaxed both states at those spins, and followed each along the line through the minima, with closed shells kept unpolarised. Lower electronic states were searched for at both minima's structures, and not at the other points. The points take a looser SCF tolerance than the default, which moved a test's energy by under 0.2 meV. Where the carrier leaves its orbital on the defect, the difference of the two curves is extended as a straight line. Levels have Kumagai and Oba's correction (Phys. Rev. B 89, 195205), and count from that method's own band edges. The ions beyond the cell are added, as a second vibration that a point charge displaces, to the relaxation energies, Huang–Rhys factors, light, barriers and cross-sections. Cross-sections follow Alkauskas, Yan and Van de Walle (Phys. Rev. B 90, 075202), on each method's anharmonic curves. All take HSE06's electron–phonon coupling with the bands within 26 meV of the edge, uncorrected for the cell's charge, and a point charge's Sommerfeld factor at HSE06's harmonic mean mass. That analysis is by our own code. There is no spin–orbit coupling, dispersion term, vibrational entropy or narrowing of the gap by vibrations.", "lab_check": {"result": "This kind missed most of the marks that were set before it was compared with measurements. Only its levels passed. The figures are HSE06's, mostly for Si, Ge and GaN, and no gate oxide or silicon nitride was checked.", "levels": "Passed in HSE06 and DD-r²SCAN, and missed in the other two. 55 of 57 were found, and missed by 0.13 eV on average (10% of the gap), and by up to 0.67. DD-r²SCAN's missed by 0.13, HISS's by 0.18 and r²SCAN's by 0.28. Differences within a host missed by 0.14 eV, which is 90% of their mean size, though those over 0.2 eV had the right sign in 93% of pairs. The only three in oxides (Ga₂O₃ and ZnO) were all about 0.4 eV too shallow (34 to 71% of their depth). HSE06's gaps of GaN and AlN are 8% too narrow, and the other hybrids' 5 to 16% too wide. Oxides' gaps may be further off.", "relaxation_energies": "Missed. 20 were too large by 0.17 eV on average (53% of the measured mean), as an offset and not a factor, and the other hybrids' were larger still. In GaN about 0.07 eV of that comes from how the measured ones are defined. Changes within a host were good to 28%, and those over 0.1 eV had the right sign in 96% of pairs. Ten phonon energies were 37% too low, largely as they leave out the ions beyond the cell.", "light": "Missed. All 16 energies were too low, by 0.45 eV on average (17%; DD-r²SCAN's missed by 12% and HISS's by 11%) and by up to 1.3 in ZnO, though changes over 0.2 eV within a host all had the right sign. Ten widths in GaN were within 11% on average, but their order was unreliable.", "cross_sections": "Missed badly. 30 of 44 got a value. The 16 that release under three times their relaxation energy were off by a median factor of 10, and by up to 10⁵. The other 14 were off by a median factor of about 6,000, and by up to 10¹⁰ or more, nearly all too low, as were all 7 at attractive centres.", "barriers": "Missed. The cross-sections' own had a value for only 11, which missed by 0.02 eV on average, or as much as their size. Of the 16 classical barriers on the curves, 8 were under 0.1 eV, and the rest were 0.12 to 2.3 eV. So a high barrier or a small cross-section here doesn't show that the real capture is slow."}, "known_error": "A random sample, of 69 levels of 25 defects, was repeated in HSE06 in a cell about twice as large, at one k-point. In gaps over 2 eV the levels moved by 0.3% of the gap on average, the relaxation energies by 1.5% of their mean and the barriers by 5% of theirs. In narrower gaps those were 1.3%, 7% and 27%, the last mostly in a few cases. Cross-sections typically moved under twofold, but at worst by over 10⁵ (in Ge). By the later, fuller set of those repeats, about one in nine distances between the minima, and one in seven Huang–Rhys factors, moved by 10% or more. Searching 26 crossings in all coordinates changed their barriers by about 20% of their mean, and lowered 5 by over 0.1 eV. In a small cell, VASP's HSE06 repeated 172 sums of the two relaxation energies to 0.3% of their mean in the wider gaps, and to 0.5% in the narrower. In one more it ended in another electronic state, and was 55% higher. A barrier that rests on an extended curve is rough. Searching 47 defects again, with three times the random moves, found a state that was over 0.1 eV lower at 5 of their 154 stable charges (3%), all in oxides.", "definitions": "Q is the mass-weighted distance along the straight line from the higher charge's minimum (x = 0) to the lower's (x = 1). A charge's relaxation energy is its energy at the other's structure above its own minimum. Its phonon energy is from the cell's curvature along Q about that minimum, and its Huang–Rhys factor counts the phonons in its relaxation. A barrier on the curves is the least classical energy at which the two states meet, with the carrier at its band's edge. Tunnelling or a crossing off the line can make a real activation energy far lower, and a repulsive centre's field adds to it. Marcus's is (released − λ)²/4λ, for the mean relaxation energy λ, where the two are within twofold. A capture is inverted if it releases more than the final charge's relaxation energy. Light's energies are vertical ones, between the level and that band's edge. They're given where they lie in the gap and both charges keep the carrier on the defect, and don't show that it glows. A width is at half height, for a Gaussian. It takes one vibration along the line for all those in the cell, and so is narrower than they would give wherever soft and stiff ones both take part. A cross-section is for direct capture by many phonons alone, into one final structure, and is the coefficient over √(3kT/m), with the density-of-states mass. It leaves out capture through excited or hydrogen-like states, other vibrations, Auger capture and light, so a real one can be far larger. The carrier is taken to be in its band, though many oxides trap holes by themselves. A host's atom between the sites, with an empty site beside it, has sometimes just swung aside by about 1 Å, with its bonds whole. A small v is a vacancy.", "band_gap_eV": {"HSE06": 3.21, "DD-r²SCAN": 3.69, "HISS": 4.06, "r²SCAN": 2.36}, "level_above_valence_band_eV": {"HSE06": 2.14, "DD-r²SCAN": 2.35, "HISS": 2.51, "r²SCAN": 1.57}, "distance_between_the_minima_u½Å": {"HSE06": 1.71, "DD-r²SCAN": 1.68, "HISS": 1.7, "r²SCAN": 1.79}, "longest_move_of_an_atom_Å": {"HSE06": 0.1, "DD-r²SCAN": 0.1, "HISS": 0.1, "r²SCAN": 0.11}, "part_of_each_relaxation_energy_from_ions_beyond_the_cell_eV": 0.14, "states": [{"charge": 1, "net_spin_μB": 3, "structure_in_HSE06": "One Ga lies on a 4-fold site of N, with 4 Ga at 2.33 to 2.34 Å.", "relaxation_energy_eV": {"HSE06": 0.56, "DD-r²SCAN": 0.56, "HISS": 0.6, "r²SCAN": 0.51}, "phonon_energy_meV": {"HSE06": 34, "DD-r²SCAN": 34, "HISS": 36, "r²SCAN": 31}, "Huang_Rhys_factor": {"HSE06": 14.0, "DD-r²SCAN": 14.0, "HISS": 14.0, "r²SCAN": 14.0}}, {"charge": 0, "net_spin_μB": 2, "structure_in_HSE06": "One Ga lies on a 4-fold site of N, with 4 Ga at 2.22 to 2.30 Å.", "relaxation_energy_eV": {"HSE06": 0.59, "DD-r²SCAN": 0.6, "HISS": 0.64, "r²SCAN": 0.53}, "phonon_energy_meV": {"HSE06": 37, "DD-r²SCAN": 38, "HISS": 39, "r²SCAN": 33}, "Huang_Rhys_factor": {"HSE06": 14.0, "DD-r²SCAN": 14.0, "HISS": 14.0, "r²SCAN": 13.0}}], "electron_capture": {"reaction": "Ga_N(+1) + e⁻ → Ga_N(0)", "centre": "attractive", "energy_released_eV": {"HSE06": 1.08, "DD-r²SCAN": 1.34, "HISS": 1.55, "r²SCAN": 0.79}, "barrier_rests_on_an_extended_curve_in": "HSE06, DD-r²SCAN, HISS and r²SCAN", "barrier_on_the_curves_eV": {"HSE06": 0.09, "r²SCAN": 0.03}, "Marcus's_barrier_eV": {"HSE06": 0.11, "DD-r²SCAN": 0.25, "HISS": 0.35, "r²SCAN": 0.03}, "emitted_light_eV": {"HSE06": 0.48, "DD-r²SCAN": 0.74, "HISS": 0.91, "r²SCAN": 0.26}, "its_width_at_0_K_eV": {"DD-r²SCAN": 0.41, "HISS": 0.42}, "absorbed_light_that_frees_the_carrier_eV": {"HSE06": 1.63, "DD-r²SCAN": 1.91, "HISS": 2.15, "r²SCAN": 1.31}, "doubts_on_the_cross_section": "An attractive centre often captures much faster through its hydrogen-like states.", "direct_multiphonon_cross_section_at_300_K_cm²": {"HSE06": 2.2e-17, "DD-r²SCAN": 1.5e-18, "HISS": 2.5e-19, "r²SCAN": 1.1e-16}, "its_range_among_the_hybrids_in_decades": 1.9, "in_HSE06": {"coupling_eV_per_u½Å": 0.0025, "coupling_taken_at": "Ga_N(0)", "Sommerfeld_factor_at_300_K": 7.4, "coefficient_at_300_K_cm³_per_s": 5.8e-10, "cross_section_cm²": {"150 K": 2.5e-17, "450 K": 2.4e-17}, "its_activation_energy_near_300_K_eV": 0.0}}, "hole_capture": {"reaction": "Ga_N(0) + h⁺ → Ga_N(+1)", "centre": "neutral", "energy_released_eV": {"HSE06": 2.14, "DD-r²SCAN": 2.35, "HISS": 2.51, "r²SCAN": 1.57}, "Marcus's_barrier_eV": {"HSE06": 1.06, "DD-r²SCAN": 1.34, "HISS": 1.42, "r²SCAN": 0.52}, "emitted_light_eV": {"HSE06": 1.58, "DD-r²SCAN": 1.78, "HISS": 1.9, "r²SCAN": 1.06}, "its_width_at_0_K_eV": {"HSE06": 0.38, "DD-r²SCAN": 0.39, "HISS": 0.4, "r²SCAN": 0.37}, "absorbed_light_that_frees_the_carrier_eV": {"HSE06": 2.73, "DD-r²SCAN": 2.95, "HISS": 3.15, "r²SCAN": 2.11}, "doubts_on_the_cross_section": "In HSE06 the capture releases over three times its relaxation energy, where one vibration gives far too little, and other routes usually take over. The coupling along the line is very weak, as it is where symmetry forbids it, so other vibrations, or a band just past the edge, may carry the capture.", "direct_multiphonon_cross_section_at_300_K_cm²": {"HSE06": "under 1e-24", "DD-r²SCAN": "under 1e-24", "HISS": "under 1e-24", "r²SCAN": 6.2e-22}, "in_HSE06": {"coupling_eV_per_u½Å": 0.0019, "coupling_taken_at": "Ga_N(+1)", "Sommerfeld_factor_at_300_K": 1.0}}, "agreement_between_methods": {"the_level_lies": {"in the gap's upper half": "HSE06, DD-r²SCAN, HISS and r²SCAN"}, "the_lower_barrier_on_the_curves_is": {"the electron's": "HSE06, DD-r²SCAN, HISS and r²SCAN"}, "the_electron's_capture_is": {"inverted": "HSE06, DD-r²SCAN, HISS and r²SCAN"}, "the_hole's_capture_is": {"inverted": "HSE06, DD-r²SCAN, HISS and r²SCAN"}, "range_of_λ_among_the_hybrids_as_percent_of_its_mean": 8}, "atoms_in_HSE06": {"orbital_that_takes_the_carrier": "By Löwdin's projections at x = 0.5 and one k-point, which can make like atoms differ, it has 38% on Ga1 (mostly p), 16% on Ga5 (mostly p), 6% on N3 (mostly p), 6% on N1 (mostly p) and 6% on N2 (mostly p), and 5% on the half of the atoms that is furthest from the defect.", "bonds_and_near_distances_that_change_most_Å_from_+1_to_0": ["Ga1–Ga5 2.339 → 2.216", "N2–Ga5 1.918 → 1.964", "N1–Ga5 1.918 → 1.963", "N3–Ga5 1.918 → 1.961", "Ga6–N3 1.951 → 1.911", "Ga4–Ga1 2.334 → 2.295"], "columns": "atom | place at x = 0, in Å from the defect's middle | move to x = 1, in Å | moments at x = 0 and 1, in μB | Bader charges likewise", "nearest_atoms": ["Ga1 | 0.00 0.00 0.00 | 0.00 0.00 -0.03 | 0.94 0.60 | -0.26 -0.41", "Ga2 | 1.89 1.08 0.83 | -0.05 -0.03 0.04 | 0.22 0.20 | 1.38 1.33", "Ga3 | -1.89 1.08 0.83 | 0.05 -0.03 0.03 | 0.22 0.20 | 1.38 1.34", "Ga4 | -0.01 -2.18 0.83 | 0.00 0.07 0.04 | 0.22 0.19 | 1.38 1.33", "N1 | 1.64 0.95 -2.62 | 0.01 0.01 -0.05 | 0.07 0.01 | -1.67 -1.68", "N2 | 0.00 -1.90 -2.62 | 0.00 -0.01 -0.05 | 0.07 0.01 | -1.67 -1.68", "N3 | -1.65 0.95 -2.62 | -0.02 0.01 -0.06 | 0.07 0.01 | -1.67 -1.68", "Ga6 | -1.64 0.94 -4.57 | 0.01 -0.01 -0.02 | 0.01 0.00 | 1.69 1.69"]}, "curves_in_HSE06": {"columns": "x | Q in u½Å | the cell's energy in eV above its own minimum, of Ga_N(+1) | of Ga_N(0). Brackets mark a point that the curve leaves out, as one charge's electrons are changing their state there or before it, and a dash one that wasn't obtained.", "points": ["-2.71 | -4.65 | 2.579 | –", "-1.95 | -3.34 | 1.385 | –", "-1.25 | -2.14 | 0.589 | –", "-0.59 | -1.01 | 0.135 | (0.849)", "0.00 | 0.00 | 0.000 | 0.449", "0.25 | 0.43 | 0.025 | 0.256", "0.50 | 0.86 | 0.101 | 0.116", "0.75 | 1.29 | 0.230 | 0.029", "1.00 | 1.71 | 0.412 | 0.000", "1.55 | 2.66 | 1.008 | 0.147", "2.10 | 3.61 | 1.898 | 0.610", "3.22 | 5.53 | (4.627) | 2.613"]}, "host_crystal": {"primitive_cell_Å": ["3.1839 0.0000 0.0000", "-1.5920 2.7574 0.0000", "0.0000 0.0000 5.1846"], "supercell_matrix": [[3, -1, 1], [-2, -3, 2], [1, -2, -2]], "nearest_image_Å": 12.6, "means_over_directions_in_r²SCAN": {"optical_permittivity": 5.43, "static_permittivity": 9.95, "mean_longitudinal_optical_phonon_meV": 91}, "masses_of_one_band_and_valley_in_HSE06": {"electron": {"density_of_states": 0.2, "harmonic_mean": 0.2}, "hole": {"density_of_states": 1.4, "harmonic_mean": 0.51}}}, "run_times": ["HSE06 relaxation and search for lower electronic states in our DFT code, 3 runs (156 atoms): 20 to 37 s each on one H200.", "HSE06 in our DFT code: both charges' relaxations, the points of both curves, and the searches for lower electronic states (156 atoms): 203 s on one H200.", "HSE06 relaxation of the perfect supercell, and band edges in the primitive cell, in our DFT code (156 atoms): 19 s on one H200.", "HSE06 electron–phonon couplings with the band edges in our DFT code (156 atoms): 136 s on one H200.", "DD-r²SCAN in our DFT code: both charges' relaxations, the points of both curves, and the searches for lower electronic states (156 atoms): 220 s on one H200.", "DD-r²SCAN relaxation of the perfect supercell, and band edges in the primitive cell, in our DFT code (156 atoms): 17 s on one H200.", "HISS in our DFT code: both charges' relaxations, the points of both curves, and the searches for lower electronic states (156 atoms): 273 s on one H200.", "HISS relaxation of the perfect supercell, and band edges in the primitive cell, in our DFT code (156 atoms): 28 s on one H200.", "r²SCAN in our DFT code: both charges' relaxations, the points of both curves, and the searches for lower electronic states (156 atoms): 989 s on 32 vCPUs (Intel Xeon).", "r²SCAN relaxation of the perfect supercell, and band edges in the primitive cell, in our DFT code (156 atoms): 12 s on one H200."]}